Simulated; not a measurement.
{"formula": "Mn3Si3O10", "space_group": "C2/c", "property": "band gap", "method": {"name": "HSE06, without phonons or spin–orbit coupling", "program": "dft", "known_error": "In our tests on 44 magnetic insulators of 3d metals, HSE06 missed the measured gap, mostly an edge of absorption, by 0.7 eV on average, and was usually too wide."}, "notes": ["Excitations within a partly filled d shell can absorb light far below this gap.", "Coordinates of k are in the reciprocal axes of the conventional cell.", "The remaining notes are on the crystal's structure and ground state.", "r²SCAN+U can choose the wrong magnetic order, or give one to a crystal that really has none."], "caution": "The crystal's structure or ground state is in some doubt; see the notes after the results.", "values": {"band_gap_eV": 3.1, "gap_type": "direct", "valence_top_at": "Γ", "conduction_bottom_at": "Γ", "least_direct_gap_eV": 3.1, "sizes_of_the_largest_moments_within_atomic_spheres_μB": {"Mn": 4.23}}, "structure": {"cell": {"a": 15.333, "b": 4.897, "c": 10.041, "beta": 93.13}, "sites": [["Mn", "4c", 0.25, 0.25, 0], ["Mn", "8f", 0.1543, 0.2196, 0.2697], ["Si", "4e", 0, 0.8058, 0.25], ["Si", "8f", 0.1424, 0.3026, 0.585], ["O", "8f", 0.0499, 0.3934, 0.6458], ["O", "8f", 0.0734, 0.0175, 0.8325], ["O", "8f", 0.1572, 0.0236, 0.1038], ["O", "8f", 0.159, 0.4104, 0.4358], ["O", "8f", 0.2161, 0.484, 0.6752]], "relaxed_in": "r²SCAN+U (U = 1.7 eV on Mn)", "starting_structure": "a calculated one from the Materials Project"}, "ground_state": {"method": "r²SCAN+U", "program": "dft", "energy_above_hull_meV_per_atom": 71, "band_gap_eV": 1.73, "magnetic_order": "antiferromagnetic", "kind_of_order_is_decided_in_this_method": false}, "notes_on_the_results": {"notes": ["The valence bands are as high at the zone-boundary point k = (0, 0, 0.5), to within 0.01 eV.", "The remaining notes are on the crystal's structure and ground state.", "The magnetic order is undecided, since the lowest states are too close to rank with confidence.", "The gap depends on the order: in r²SCAN+U and on the same k-points, another state, with a net moment of 5.0 μB per formula unit, has a gap that is 0.06 eV narrower."]}, "run_times": {"this_property": ["HSE06 single point with band energies (32 atoms, 24 k-points, bands at 3 k-points, spin-polarised): 1.8 min on 16 vCPUs (AMD EPYC)."]}}